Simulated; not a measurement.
{"formula": "La2RhAuZn", "space_group": "P2_1/m", "property": "orbital make-up of the electronic states", "method": {"name": "r²SCAN, with Löwdin's projections of the states", "program": "our DFT code", "known_error": "In our tests on 61 crystals, our DFT code and VASP agreed within 0.05 eV on a centre and 1 point on a share nine times in ten, but another choice of orbitals often changes a share by 10 to 60% of itself, and typically moves a centre by 0.1 eV, or by 0.3 for an early metal's d and 0.7 for a metal's p."}, "notes": ["Our DFT code projects the states on free atoms' orbitals, made orthogonal by Löwdin's method, and our own script averages over energy, so counts and shares are approximate.", "A shell's centre is the mean energy of the middle 80% of its filled states, over all its element's atoms, and its marks are the means around their 10% and 90% points. Its count includes its share of the bonds, so a formally empty shell has one too.", "In our tests against measurement (in arXiv:1505.05245 and arXiv:2007.11150), r²SCAN put the d states of Zn and Cd 1.6 to 3.2 eV too high.", "Energies are from the Fermi level, and states are counted down to −12 eV, or −17 for La 5d and Zn 3d. A shell may have gaps between its marks, so its centre is a mean and needn't be a level. Weight in a distant band can pull a mark far out, and the centre too.", "Densities of states are of both spins, and are converged to about 5%, except beside narrow peaks and in dips. Those at the Fermi level are averaged over about 0.1 eV, so beside a steep edge they take in its tail.", "The rest of the states lies in shells that aren't named, such as most elements' outer s, or in no orbital, as between the atoms. Most metals' empty p shells aren't projected on, so their neighbours' counts and shares take in part of that weight.", "The d shell of La is wide enough to take in part of the neighbours' states, so its weight in the filled states and at the Fermi level can be too high.", "The f shell of La is empty in the free atom, so its count is mixed in from other states, and its weight in the filled states and at the Fermi level depends much on the projection.", "These states are calculated without spin–orbit coupling, which would split Au 5d."], "structure": {"cell": {"a": 7.785, "b": 4.226, "c": 7.738, "beta": 109.22}, "sites": [["La", "2e", 0.0412, 0.25, 0.2203], ["La", "2e", 0.6397, 0.25, 0.3652], ["Rh", "2e", 0.1081, 0.25, 0.6267], ["Au", "2e", 0.6672, 0.25, 0.8271], ["Zn", "2e", 0.3368, 0.25, 0.9509]], "relaxed_in": "r²SCAN", "starting_structure": "a calculated one from the Alexandria database"}, "values": {"filled_shells": {"La 5d": {"electrons_per_atom": 2.2, "centre_eV": -2.31, "lower_mark_eV": -5.1, "upper_mark_eV": -0.3}, "La 4f": {"electrons_per_atom": 0.2, "centre_eV": -2.03, "lower_mark_eV": -4.3, "upper_mark_eV": -0.3}, "Rh 4d": {"electrons_per_atom": 8.3, "centre_eV": -2.64, "lower_mark_eV": -3.5, "upper_mark_eV": -1.6}, "Au 5d": {"electrons_per_atom": 9.6, "centre_eV": -4.92, "lower_mark_eV": -5.5, "upper_mark_eV": -4.3}, "Zn 3d": {"electrons_per_atom": 10.0, "centre_eV": -7.33, "lower_mark_eV": -7.5, "upper_mark_eV": -7.0}}, "states_at_the_fermi_level_per_eV_per_atom": 0.59, "mean_states_per_eV_per_atom_in_ranges_from_the_fermi_level": {"−1.5 to 0 eV": 0.51, "−0.3 to 0 eV": 0.53, "0 to 0.3 eV": 0.73, "0 to 1.5 eV": 0.85}, "shares_at_the_fermi_level_percent": {"La 5d": 54, "Rh 4d": 8, "La 4f": 6, "Au 5d": 2, "the rest": 30}, "states_at_the_fermi_level_per_eV_per_atom_of_its_element": {"La 5d": 0.81, "La 4f": 0.09, "Rh 4d": 0.23, "Au 5d": 0.047, "Zn 3d": 0.006}}, "ground_state": {"method": "r²SCAN", "program": "our DFT code", "energy_above_hull_meV_per_atom": 46, "magnetic_order": "none"}, "notes_on_the_results": {"notes": ["Within 1.5 eV of the Fermi level the density of states, per eV and atom and averaged over about 0.1 eV, is highest (1.10) at +1.45 eV. Within 1.5 eV of the Fermi level it is lowest (0.33) at −1.05 eV."]}, "run_times": {"this_property": ["Our DFT code, r²SCAN single point with density of states (10 atoms, 225 k-points, 1,296-point k-mesh for the density of states): 50 s on 16 vCPUs (AMD EPYC)."]}}